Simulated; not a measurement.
{"series": "Ions by the loss of PH3 from Zr(PH3)X4, in the gas", "what_changes": "the ligand X", "about": "These values are gathered from the members' own records, and the series may have further members that aren't given here. A pair of members is compared in the methods that have both. The methods disagree on it if two put it in opposite orders, each by more than any stated margin, and it's otherwise too close to tell if one is within that margin. Signs are counted likewise. A percentage is null where the mean size is within the margin. Agreement between methods doesn't show that they're right.", "quantities": [{"quantity": "the threshold at 0 K of dissociative ionisation, in eV", "methods_and_checks": ["A threshold is the least energy that an electron has to bring for the parts at rest, with no barrier or resonance calculated, and a negative one means that the step gives out energy. Single points in PySCF, in a triple-zeta basis with diffuse functions (quadruple zeta for CCSD(T)), on ωB97X-D3(BJ) structures, with a shared spin–orbit shift and, unless the value is vertical, zero-point energy. A member may never have been made. Each ion has the lowest form that any start reached. Other isomers weren't searched for, and may lie lower. The check that follows covers only the members that are marked as within it. On 16 measured thresholds of dissociative ionisation (of halomethanes, three hydrides and three carbonyls), ωB97M-V is off by a mean of 0.25 eV (2.1%), which passes the limit of 3% that was set beforehand, as do its trends."], "members": [{"member": "e⁻ + ZrF4(PH3) → ZrF4⁺ + PH3 + 2 e⁻ (X = F)", "note": "ωB97M-V is 0.36 eV from CCSD(T) for this value, so the main value is unsure.", "ωB97M-V": 14.16, "PBE0-D3(BJ)": 14.02, "r²SCAN-D4": 13.83, "B2GP-PLYP-D3(BJ)": 14.49, "CCSD(T)": 14.52}, {"member": "e⁻ + ZrCl4(PH3) → ZrCl4⁺ + PH3 + 2 e⁻ (X = Cl)", "ωB97M-V": 11.67, "PBE0-D3(BJ)": 11.56, "r²SCAN-D4": 11.46, "B2GP-PLYP-D3(BJ)": 11.81, "CCSD(T)": 11.8}, {"member": "e⁻ + Zr(OMe)4(PH3) → Zr(OMe)4⁺ + PH3 + 2 e⁻ (X = OMe, methoxo)", "ωB97M-V": 9.07, "PBE0-D3(BJ)": 8.93, "r²SCAN-D4": 8.77, "B2GP-PLYP-D3(BJ)": 9.2}], "agreement": {"margin": 0.05, "all methods": {"on_each_member's_sign": {"agree": 3, "disagree": 0}, "on_each_pair's_order": {"agree": 3, "disagree": 0}}, "PBE0-D3(BJ) against ωB97M-V": {"on_each_member's_sign": {"agree": 3, "disagree": 0}, "on_each_pair's_order": {"agree": 3, "disagree": 0}, "mean_difference": -0.13, "mean_absolute_difference_as_percent_of_the_mean_size": 1.1, "mean_absolute_difference_in_changes_between_members_as_percent_of_their_mean_size": 0.6}, "r²SCAN-D4 against ωB97M-V": {"on_each_member's_sign": {"agree": 3, "disagree": 0}, "on_each_pair's_order": {"agree": 3, "disagree": 0}, "mean_difference": -0.28, "mean_absolute_difference_as_percent_of_the_mean_size": 2.4, "mean_absolute_difference_in_changes_between_members_as_percent_of_their_mean_size": 2.4}, "B2GP-PLYP-D3(BJ) against ωB97M-V": {"on_each_member's_sign": {"agree": 3, "disagree": 0}, "on_each_pair's_order": {"agree": 3, "disagree": 0}, "mean_difference": 0.2, "mean_absolute_difference_as_percent_of_the_mean_size": 1.7, "mean_absolute_difference_in_changes_between_members_as_percent_of_their_mean_size": 3.9}, "CCSD(T) against ωB97M-V": {"on_each_member's_sign": {"agree": 2, "disagree": 0}, "on_each_pair's_order": {"agree": 1, "disagree": 0}, "mean_difference": 0.245, "mean_absolute_difference_as_percent_of_the_mean_size": 1.9, "mean_absolute_difference_in_changes_between_members_as_percent_of_their_mean_size": 9.2}}}, {"quantity": "the threshold at 0 K of dissociative attachment, with the electron on what remains, in eV", "methods_and_checks": ["A threshold is the least energy that an electron has to bring for the parts at rest, with no barrier or resonance calculated, and a negative one means that the step gives out energy. Single points in PySCF, in a triple-zeta basis with diffuse functions (quadruple zeta for CCSD(T)), on ωB97X-D3(BJ) structures, with a shared spin–orbit shift and, unless the value is vertical, zero-point energy. A member may never have been made. Each ion has the lowest form that any start reached. Other isomers weren't searched for, and may lie lower. Thresholds of attachment aren't checked against measurements."], "members": [{"member": "e⁻ + ZrF4(PH3) → ZrF4⁻ + PH3 (X = F)", "ωB97M-V": -0.2, "PBE0-D3(BJ)": -0.18, "r²SCAN-D4": -0.21, "B2GP-PLYP-D3(BJ)": -0.09, "CCSD(T)": -0.16}, {"member": "e⁻ + ZrCl4(PH3) → ZrCl4⁻ + PH3 (X = Cl)", "ωB97M-V": -1.32, "PBE0-D3(BJ)": -1.13, "r²SCAN-D4": -1.13, "B2GP-PLYP-D3(BJ)": -1.01, "CCSD(T)": -1.17}, {"member": "e⁻ + Zr(OMe)4(PH3) → Zr(OMe)4⁻ + PH3 (X = OMe, methoxo)", "ωB97M-V": 0.61, "PBE0-D3(BJ)": 0.6, "r²SCAN-D4": 0.46, "B2GP-PLYP-D3(BJ)": 0.78}], "agreement": {"margin": 0.05, "all methods": {"on_each_member's_sign": {"agree": 3, "disagree": 0}, "on_each_pair's_order": {"agree": 3, "disagree": 0}}, "PBE0-D3(BJ) against ωB97M-V": {"on_each_member's_sign": {"agree": 3, "disagree": 0}, "on_each_pair's_order": {"agree": 3, "disagree": 0}, "mean_difference": 0.0667, "mean_absolute_difference_as_percent_of_the_mean_size": 10.3, "mean_absolute_difference_in_changes_between_members_as_percent_of_their_mean_size": 10.4}, "r²SCAN-D4 against ωB97M-V": {"on_each_member's_sign": {"agree": 3, "disagree": 0}, "on_each_pair's_order": {"agree": 3, "disagree": 0}, "mean_difference": 0.01, "mean_absolute_difference_as_percent_of_the_mean_size": 16.4, "mean_absolute_difference_in_changes_between_members_as_percent_of_their_mean_size": 17.6}, "B2GP-PLYP-D3(BJ) against ωB97M-V": {"on_each_member's_sign": {"agree": 3, "disagree": 0}, "on_each_pair's_order": {"agree": 3, "disagree": 0}, "mean_difference": 0.197, "mean_absolute_difference_as_percent_of_the_mean_size": 27.7, "mean_absolute_difference_in_changes_between_members_as_percent_of_their_mean_size": 10.4}, "CCSD(T) against ωB97M-V": {"on_each_member's_sign": {"agree": 2, "disagree": 0}, "on_each_pair's_order": {"agree": 1, "disagree": 0}, "mean_difference": 0.095, "mean_absolute_difference_as_percent_of_the_mean_size": 12.5, "mean_absolute_difference_in_changes_between_members_as_percent_of_their_mean_size": 9.8}}}]}